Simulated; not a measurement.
{"subject": "A step of wet etching: the Si–C bond of Si(OSiH₃)₂(OH)–CH₃, attacked in water by HF₂⁻, with 3 further water molecules", "context": "The cluster is a free molecule that stands for one site of a low-k organosilicate, with no lattice to hold it. The etchant is met in buffered and dilute HF. Clusters and etchants are crossed systematically, so this needn't be a workable etch, and one step's rate isn't a film's etch rate.", "cluster_smiles": "O[Si:1](O[SiH3])(O[SiH3])[CH3:2]", "etchant_smiles": "[F-:3].F", "numbered_atoms": "1 is the centre, 2 leaves it, and 3 or an atom like it attacks. Protons on N, O, S and halogens are free to move, so the names are of the starting forms.", "total_charge": -1, "method": {"search": "A learned potential (OrbMol-v2), with a correction for the solvent that we fitted to DFT, searched at random for the complexes, intermediates and saddles, with protons passing directly or by way of the other molecules. It kept only paths on which the named etchant breaks the named bond, though a water may bind the centre too, and which leave the cluster's other bonds whole. So an attack by another of the molecules, on another bond or on a capping group may be faster. Most of that search ran on a quicker network that we taught to copy the potential, which then refined the lowest. All structures are closed shells, so no path by way of radicals, or of the solid's own electrons and holes, was searched.", "structures_and_vibrations": "B3LYP-D4 in PySCF, in a C-PCM continuum of water with SMD's radii (but at least 2 Å for metals), then converged the lowest candidates, followed each saddle downhill to both its ends by relaxations in short steps, and gave the vibrations, by differences of its forces. Its basis is def2-SVP on H to F, and def2-TZVP on heavier atoms without the main groups' f functions, with diffuse functions on N, chalcogens and halogens. Every structure, vibration and energy here is from DFT or beyond. ", "energies": "Final energies are single points by PySCF, in the def2-TZVPD basis with density fitting, in SMD's continuum of water at 25 °C, with SMD18's radii for Br and I and at least 2 Å for each metal. Elements past Kr have def2's scalar-relativistic core potentials, and there is no other relativity, no spin–orbit coupling and no counterpoise correction. The second continuum is C-PCM, with 1.2 times the van der Waals radii (1.32 Å for H, and at least 2.4 Å for metals) and no surface tensions. The values in a vacuum are on the same structures. There most ions with two or more negative charges don't bind their last electrons, which only the basis holds in. CCSD(T) is a composite estimate of its basis limit in a vacuum, with ωB97M-V's solvation energy added: Hartree–Fock in quadruple zeta, MP2's correlation extrapolated from triple and quadruple zeta (both by PySCF), and Psi4's DLPNO-CCSD(T) less its local MP2 in triple zeta, with its normal cut-offs, but for a tight one on pairs and looser ones on triples. The bases are jun-cc-pV(n+d)Z for H, B to F and Al to Cl, cc-pwCVnZ for the d block, and aug-cc-pwCVnZ less its highest diffuse shell for the heavier p block, with core potentials from Cu on. The d block's outer cores and the heavier p block's d shells are correlated, and other cores are frozen. On 14 small reactions of ours, the local approximation was 0.014 eV (0.6% of their mean size) from canonical CCSD(T) on average, and at most 0.04 eV (3%), and bound every complex a little too weakly.", "charges_and_bond_orders": "Charges, Wiberg's bond orders (both in intrinsic atomic orbitals) and frontier levels are ωB97M-V's in SMD. Atoms are numbered by their lines in that point's own structure, and angles are in degrees.", "free_energies": "A free energy adds to each method's energy the zero-point and thermal terms of a rigid rotor and harmonic oscillator, with Grimme's free-rotor entropy for soft modes, at 1 mol/L. Each state is the lowest arrangement that was found for it, with no symmetry number or entropy of conformers, so values are for one bond. Changes of conformer and of hydrogen bonds, the moves of protons away from an intermediate's centre or within the reactants' and products' complexes, and a metal's uptake of water are all taken to be fast.", "barriers_and_rates": "The barrier is the largest rise in free energy along the path, from the separate reactants, their complex, or any intermediate that is reached before that rise's top. B3LYP-D4, with estimated thermal terms, judges which minima off the path are so reached. But where such a minimum seemed deep enough to raise the barrier, and its way in lay within about 30 kJ/mol of that top, ωB97M-V at 25 °C settles it for all methods. Every method's barrier is along the path that is lowest by ωB97M-V, which needn't be its own lowest. Rates are Eyring's, with no tunnelling or recrossing. The continuum is that of pure water at 25 °C at every temperature, which is a rough stand-in for a hot or concentrated bath, and its own entropy is counted in the energy. Bringing molecules together costs a gas's entropy here, so a barrier from the separate reactants probably grows too fast with temperature, by roughly 15 kJ/mol in 100 K, and these rates give no reliable activation energy."}, "known_errors": "These calculations missed their check against measurements, in every method. On 31 measured rates of molecules in water, ωB97M-V's barriers are 13 kJ/mol (17%) off on average, which is over a hundredfold in rate. It orders 49 of 53 clearly different pairs of molecules' rates rightly, but its differences are about as far off as the measured ones are large. Against 19 etch rates of Si, Ge and their compounds, each taken as one site's barrier, it's 27 kJ/mol (30%) off, and orders only 16 of 21 clear pairs rightly, so it doesn't predict selectivities. Its 22 activation energies are 30 kJ/mol (51%) too low on average. No molecule tested an oxidation, fluoride's attack on Si, or any bond of Si or Ge but Si–O, and nothing tested HfO₂, ZrO₂, a low-k film or any III–V compound but AlN. In our own tests, three new searches in place of the one, with an earlier and less thorough way of following them up, moved 102 barriers by 4 kJ/mol (6%) on average, 13 of them by over 10, and by at most 26. Converging and vibrating the structures again in a triple-zeta basis on every atom moved 21 smaller cases' barriers by 1.2 kJ/mol (1.4%) on average, and by at most 4. The forces leave out the grid's response. Adding it, on a finer grid, moved 34 structures' free energies by 0.3 kJ/mol on average (0.4% of a typical barrier), and by at most 3.", "separate_reactants": {"about": "The zero of every level is the cluster alone at 1 mol/L, and the etchant together with its waters at 1 mol/L, each in the continuum. The etchant's waters are arranged as in a further search, for forms with fewer hydrogen bonds, whose softer vibrations lower the free energy. ", "cluster": {"centre": "Si2", "centre's_charge": 1.85, "centre's_neighbours": [{"atoms": "Si2–C1", "group": "CH₃, which leaves", "length_ang": 1.836, "bond_order": 0.81, "charge": -0.94}, {"atoms": "Si2–O3", "group": "OH", "length_ang": 1.646, "bond_order": 0.76, "charge": -0.91, "hydrogen_bonds_accepted": 0, "angle_from_the_leaving_atom": 108}, {"atoms": "Si2–O4", "group": "O(Si)", "length_ang": 1.638, "bond_order": 0.72, "charge": -1.02, "hydrogen_bonds_accepted": 0, "angle_from_the_leaving_atom": 112}, {"atoms": "Si2–O6", "group": "O(Si)", "length_ang": 1.639, "bond_order": 0.72, "charge": -1.02, "hydrogen_bonds_accepted": 0, "angle_from_the_leaving_atom": 110}], "highest_filled_eV": -10.955, "lowest_empty_eV": 0.766, "imaginary_modes_counted_as_real_per_cm": ["15i"]}, "etchant_with_its_waters": {"molecules": "HF₂⁻ + 3 H₂O", "highest_filled_eV": -11.33, "imaginary_modes_counted_as_real_per_cm": ["52i"]}}, "mechanism": "associative: the centre takes a new group, and the bond breaks afterwards", "lowest_path_found": [{"point": "the reactants' complex", "molecules": "Si₃CH₁₀O₃ + HF₂⁻ + 3 H₂O", "free_energy_at_25_C_kJ_per_mol": {"ωB97M-V": 34.0, "PBE0-D3(BJ)": 29.9, "r²SCAN-D4": 25.6, "LC-ωPBE-D3(BJ)": 37.4, "ωB97M-V in C-PCM": 34.6}, "energy_without_thermal_terms_by_ωB97M-V_kJ_per_mol": -45.2, "centre": "Si2", "centre's_charge": 1.83, "centre's_neighbours": [{"atoms": "Si2–C7", "group": "CH₃, which leaves", "length_ang": 1.839, "bond_order": 0.82, "charge": -0.93}, {"atoms": "Si2–O1", "group": "OH", "length_ang": 1.638, "bond_order": 0.77, "charge": -0.91, "hydrogen_bonds_accepted": 1, "angle_from_the_leaving_atom": 109}, {"atoms": "Si2–O3", "group": "O(Si)", "length_ang": 1.629, "bond_order": 0.74, "charge": -1.01, "hydrogen_bonds_accepted": 0, "angle_from_the_leaving_atom": 111}, {"atoms": "Si2–O5", "group": "O(Si)", "length_ang": 1.655, "bond_order": 0.69, "charge": -1.01, "hydrogen_bonds_accepted": 1, "angle_from_the_leaving_atom": 111}]}, {"point": "saddle 1", "what": "Between the two ends of its descents, Si2–F8 forms and H23 moves from F9 to O3.", "unstable_mode_per_cm": "131i", "that_mode_mostly_changes": ["Si2–F8"], "free_energy_at_25_C_kJ_per_mol": {"ωB97M-V": 88.4, "PBE0-D3(BJ)": 95.5, "r²SCAN-D4": 88.1, "LC-ωPBE-D3(BJ)": 97.1, "ωB97M-V in C-PCM": 93.2}, "energy_without_thermal_terms_by_ωB97M-V_kJ_per_mol": 17.1, "centre": "Si2", "centre's_charge": 1.82, "centre's_neighbours": [{"atoms": "Si2–C7", "group": "CH₃, which leaves", "length_ang": 1.843, "bond_order": 0.81, "charge": -0.93}, {"atoms": "Si2–O1", "group": "OH", "length_ang": 1.656, "bond_order": 0.73, "charge": -0.89, "hydrogen_bonds_accepted": 1, "angle_from_the_leaving_atom": 118}, {"atoms": "Si2–O3", "group": "O(Si)", "length_ang": 1.71, "bond_order": 0.59, "charge": -0.97, "hydrogen_bonds_accepted": 1, "angle_from_the_leaving_atom": 103}, {"atoms": "Si2–O5", "group": "O(Si)", "length_ang": 1.637, "bond_order": 0.73, "charge": -1.0, "hydrogen_bonds_accepted": 0, "angle_from_the_leaving_atom": 117}, {"atoms": "Si2–F8", "group": "F", "length_ang": 2.427, "bond_order": 0.14, "charge": -0.71, "hydrogen_bonds_accepted": 1, "angle_from_the_leaving_atom": 87}], "other_changing_bonds": [{"atoms": "O3–H23", "length_ang": 1.467, "bond_order": 0.21}, {"atoms": "F9–H23", "length_ang": 0.995, "bond_order": 0.59}]}, {"point": "intermediate 1", "what": "an adduct", "molecules": "Si₃CH₁₁O₃F + F⁻ + 3 H₂O", "free_energy_at_25_C_kJ_per_mol": {"ωB97M-V": 61.1, "PBE0-D3(BJ)": 67.2, "r²SCAN-D4": 56.0, "LC-ωPBE-D3(BJ)": 69.0, "ωB97M-V in C-PCM": 61.2}, "energy_without_thermal_terms_by_ωB97M-V_kJ_per_mol": -27.6, "centre": "Si2", "centre's_charge": 1.82, "centre's_neighbours": [{"atoms": "Si2–C7", "group": "CH₃, which leaves", "length_ang": 1.859, "bond_order": 0.79, "charge": -0.92}, {"atoms": "Si2–O1", "group": "OH", "length_ang": 1.684, "bond_order": 0.69, "charge": -0.85, "hydrogen_bonds_accepted": 2, "angle_from_the_leaving_atom": 120}, {"atoms": "Si2–O3", "group": "OH(Si)", "length_ang": 1.952, "bond_order": 0.35, "charge": -0.87, "hydrogen_bonds_accepted": 0, "angle_from_the_leaving_atom": 89}, {"atoms": "Si2–O5", "group": "O(Si)", "length_ang": 1.666, "bond_order": 0.67, "charge": -1.0, "hydrogen_bonds_accepted": 0, "angle_from_the_leaving_atom": 120}, {"atoms": "Si2–F8", "group": "F", "length_ang": 1.718, "bond_order": 0.5, "charge": -0.64, "hydrogen_bonds_accepted": 0, "angle_from_the_leaving_atom": 97}]}, {"point": "saddle 2", "what": "Between the two ends of its descents, Si2–C7 breaks and H23 moves from O3 to C7.", "unstable_mode_per_cm": "1018i", "that_mode_mostly_changes": ["C7–H23", "O3–H23"], "free_energy_at_25_C_kJ_per_mol": {"ωB97M-V": 168.6, "PBE0-D3(BJ)": 171.3, "r²SCAN-D4": 151.3, "LC-ωPBE-D3(BJ)": 175.8, "ωB97M-V in C-PCM": 172.0}, "energy_without_thermal_terms_by_ωB97M-V_kJ_per_mol": 98.1, "centre": "Si2", "centre's_charge": 1.87, "centre's_neighbours": [{"atoms": "Si2–C7", "group": "CH₄, which leaves", "length_ang": 2.071, "bond_order": 0.43, "charge": -0.86}, {"atoms": "Si2–O1", "group": "OH", "length_ang": 1.678, "bond_order": 0.71, "charge": -0.86, "hydrogen_bonds_accepted": 1, "angle_from_the_leaving_atom": 133}, {"atoms": "Si2–O3", "group": "O(Si)", "length_ang": 1.698, "bond_order": 0.6, "charge": -1.04, "hydrogen_bonds_accepted": 0, "angle_from_the_leaving_atom": 87}, {"atoms": "Si2–O5", "group": "O(Si)", "length_ang": 1.668, "bond_order": 0.67, "charge": -1.01, "hydrogen_bonds_accepted": 0, "angle_from_the_leaving_atom": 112}, {"atoms": "Si2–F8", "group": "F", "length_ang": 1.719, "bond_order": 0.49, "charge": -0.63, "hydrogen_bonds_accepted": 0, "angle_from_the_leaving_atom": 83}], "other_changing_bonds": [{"atoms": "O3–H23", "length_ang": 2.536, "bond_order": 0}, {"atoms": "C7–H23", "length_ang": 1.324, "bond_order": 0.46}], "other_imaginary_modes_counted_as_real_per_cm": ["13i"]}, {"point": "the products' complex", "molecules": "Si₃H₇O₃F + CH₄ + F⁻ + 3 H₂O", "free_energy_at_25_C_kJ_per_mol": {"ωB97M-V": -67.6, "PBE0-D3(BJ)": -61.0, "r²SCAN-D4": -77.0, "LC-ωPBE-D3(BJ)": -58.6, "ωB97M-V in C-PCM": -69.6}, "energy_without_thermal_terms_by_ωB97M-V_kJ_per_mol": -135.5, "centre": "Si2", "centre's_charge": 1.99, "centre's_neighbours": [{"atoms": "Si2–C7", "group": "CH₄, which leaves", "length_ang": 3.814, "bond_order": 0, "charge": -0.66}, {"atoms": "Si2–O1", "group": "OH", "length_ang": 1.602, "bond_order": 0.83, "charge": -0.96, "hydrogen_bonds_accepted": 0}, {"atoms": "Si2–O3", "group": "O(Si)", "length_ang": 1.611, "bond_order": 0.74, "charge": -1.01, "hydrogen_bonds_accepted": 0}, {"atoms": "Si2–O5", "group": "O(Si)", "length_ang": 1.614, "bond_order": 0.73, "charge": -1.02, "hydrogen_bonds_accepted": 0}, {"atoms": "Si2–F9", "group": "F", "length_ang": 1.616, "bond_order": 0.61, "charge": -0.59, "hydrogen_bonds_accepted": 0}], "imaginary_modes_counted_as_real_per_cm": ["7i"]}], "barrier": {"at_25_C_kJ_per_mol": {"ωB97M-V": 168.6, "PBE0-D3(BJ)": 171.3, "r²SCAN-D4": 151.3, "LC-ωPBE-D3(BJ)": 175.8, "ωB97M-V in C-PCM": 172.0}, "range_over_the_methods_kJ_per_mol": 24.5, "that_range_as_percent_of_ωB97M-V's_barrier": 15, "by_ωB97M-V_it_runs": "from the separate reactants to saddle 2", "its_parts_by_ωB97M-V_kJ_per_mol": {"energy_in_a_vacuum": 55.6, "the_continuum": 42.5, "zero_point_energy": 6.2, "thermal_enthalpy": -5.4, "minus_T_times_entropy": 69.6}, "the_same_rise_by_the_structures'_B3LYP-D4_kJ_per_mol": 193.4}, "rates": [{"celsius": 25, "barrier_by_ωB97M-V_kJ_per_mol": 168.6, "log10_of_the_rate_per_second_with_1_mol_per_L_of_etchant": {"ωB97M-V": -16.7, "PBE0-D3(BJ)": -17.2, "r²SCAN-D4": -13.7, "LC-ωPBE-D3(BJ)": -18.0, "ωB97M-V in C-PCM": -17.3}, "log10_of_the_dilute_rate_constant_from_the_separate_reactants_by_ωB97M-V_L_per_mol_s": -16.7}, {"celsius": 80, "barrier_by_ωB97M-V_kJ_per_mol": 180.8, "log10_of_the_rate_per_second_with_1_mol_per_L_of_etchant": {"ωB97M-V": -13.9, "PBE0-D3(BJ)": -14.3, "r²SCAN-D4": -11.3, "LC-ωPBE-D3(BJ)": -14.9, "ωB97M-V in C-PCM": -14.4}}], "another_path": {"mechanism": "associative: the centre takes a new group, and the bond breaks afterwards", "points": ["the reactants' complex", {"point": "saddle 3", "what": "Between the two ends of its descents, Si2–F8 forms.", "unstable_mode_per_cm": "124i", "that_mode_mostly_changes": ["Si2–F8"], "free_energy_at_25_C_kJ_per_mol": {"ωB97M-V": 71.2, "PBE0-D3(BJ)": 76.0, "r²SCAN-D4": 64.9, "LC-ωPBE-D3(BJ)": 80.2, "ωB97M-V in C-PCM": 68.1}, "energy_without_thermal_terms_by_ωB97M-V_kJ_per_mol": -11.1, "centre": "Si2", "centre's_charge": 1.8, "centre's_neighbours": [{"atoms": "Si2–C7", "group": "CH₃, which leaves", "length_ang": 1.859, "bond_order": 0.79, "charge": -0.92}, {"atoms": "Si2–O1", "group": "OH", "length_ang": 1.668, "bond_order": 0.73, "charge": -0.91, "hydrogen_bonds_accepted": 0, "angle_from_the_leaving_atom": 121}, {"atoms": "Si2–O3", "group": "O(Si)", "length_ang": 1.661, "bond_order": 0.69, "charge": -1.01, "hydrogen_bonds_accepted": 0, "angle_from_the_leaving_atom": 116}, {"atoms": "Si2–O5", "group": "O(Si)", "length_ang": 1.706, "bond_order": 0.6, "charge": -1.03, "hydrogen_bonds_accepted": 0, "angle_from_the_leaving_atom": 101}, {"atoms": "Si2–F8", "group": "F", "length_ang": 2.151, "bond_order": 0.23, "charge": -0.65, "hydrogen_bonds_accepted": 2, "angle_from_the_leaving_atom": 83}]}, {"point": "intermediate 2", "what": "an adduct", "molecules": "Si₃CH₁₀O₃F⁻ + HF + 3 H₂O", "free_energy_at_25_C_kJ_per_mol": {"ωB97M-V": 58.8, "PBE0-D3(BJ)": 64.1, "r²SCAN-D4": 53.6, "LC-ωPBE-D3(BJ)": 68.8, "ωB97M-V in C-PCM": 55.9}, "energy_without_thermal_terms_by_ωB97M-V_kJ_per_mol": -28.2, "centre": "Si2", "centre's_charge": 1.8, "centre's_neighbours": [{"atoms": "Si2–C7", "group": "CH₃, which leaves", "length_ang": 1.867, "bond_order": 0.78, "charge": -0.92}, {"atoms": "Si2–O1", "group": "OH", "length_ang": 1.689, "bond_order": 0.69, "charge": -0.87, "hydrogen_bonds_accepted": 1, "angle_from_the_leaving_atom": 122}, {"atoms": "Si2–O3", "group": "O(Si)", "length_ang": 1.671, "bond_order": 0.67, "charge": -1.0, "hydrogen_bonds_accepted": 0, "angle_from_the_leaving_atom": 120}, {"atoms": "Si2–O5", "group": "O(Si)", "length_ang": 1.852, "bond_order": 0.45, "charge": -0.96, "hydrogen_bonds_accepted": 1, "angle_from_the_leaving_atom": 92}, {"atoms": "Si2–F8", "group": "F", "length_ang": 1.766, "bond_order": 0.44, "charge": -0.62, "hydrogen_bonds_accepted": 1, "angle_from_the_leaving_atom": 94}]}, {"point": "saddle 4", "what": "Between the two ends of its descents, Si2–C7 breaks and H23 moves from F9 to C7.", "unstable_mode_per_cm": "1051i", "that_mode_mostly_changes": ["F9–H23", "C7–H23"], "free_energy_at_25_C_kJ_per_mol": {"ωB97M-V": 172.2, "PBE0-D3(BJ)": 174.2, "r²SCAN-D4": 152.7, "LC-ωPBE-D3(BJ)": 181.4, "ωB97M-V in C-PCM": 172.5}, "energy_without_thermal_terms_by_ωB97M-V_kJ_per_mol": 91.1, "centre": "Si2", "centre's_charge": 1.86, "centre's_neighbours": [{"atoms": "Si2–C7", "group": "CH₄, which leaves", "length_ang": 2.082, "bond_order": 0.42, "charge": -0.87}, {"atoms": "Si2–O1", "group": "OH", "length_ang": 1.666, "bond_order": 0.73, "charge": -0.89, "hydrogen_bonds_accepted": 1, "angle_from_the_leaving_atom": 132}, {"atoms": "Si2–O3", "group": "O(Si)", "length_ang": 1.712, "bond_order": 0.59, "charge": -1.04, "hydrogen_bonds_accepted": 0, "angle_from_the_leaving_atom": 86}, {"atoms": "Si2–O5", "group": "O(Si)", "length_ang": 1.672, "bond_order": 0.66, "charge": -1.01, "hydrogen_bonds_accepted": 0, "angle_from_the_leaving_atom": 112}, {"atoms": "Si2–F8", "group": "F", "length_ang": 1.709, "bond_order": 0.5, "charge": -0.63, "hydrogen_bonds_accepted": 0, "angle_from_the_leaving_atom": 83}], "other_changing_bonds": [{"atoms": "C7–H23", "length_ang": 1.329, "bond_order": 0.45}, {"atoms": "F9–H23", "length_ang": 1.238, "bond_order": 0.32}]}, "the products' complex"], "barrier_at_25_C_kJ_per_mol": {"ωB97M-V": 172.2, "PBE0-D3(BJ)": 174.2, "r²SCAN-D4": 152.7, "LC-ωPBE-D3(BJ)": 181.4, "ωB97M-V in C-PCM": 172.5}}, "net_reaction": {"about": "That bond's reaction with the neutral reagent, between separate molecules in the continuum with no explicit water, each at 1 mol/L but for water, which is pure. Against eight measured equilibria, ωB97M-V's net reactions are 28 kJ/mol (109%) too favourable for the four in which HF replaces a borate's OH, and 6 (47%) off on average for the rest. Against the NBS tables (Wagman et al., J. Phys. Chem. Ref. Data 11, Suppl. 2, 1982), ωB97M-V in SMD hydrates a lone HF 14 kJ/mol (43%) too weakly, and a water 4 kJ/mol (16%) too strongly, which by itself makes the side with HF too high.", "smiles": "C[Si](O)(O[SiH3])O[SiH3] + F >> C + O[Si](F)(O[SiH3])O[SiH3]", "free_energy_at_25_C_kJ_per_mol": {"ωB97M-V": -127.1, "PBE0-D3(BJ)": -120.1, "r²SCAN-D4": -133.5, "LC-ωPBE-D3(BJ)": -120.8, "CCSD(T)": -130.2, "ωB97M-V in C-PCM": -133.3}, "energy_without_thermal_terms_by_ωB97M-V_kJ_per_mol": -126.7}, "other_saddles_or_held_points": {"about": "These are the structures' own B3LYP-D4 energies, with no thermal terms, above the reactants' complex. None is on the paths above.", "list": [{"between": ["the reactants' complex", "an adduct"], "is_a_saddle": true, "energy_kJ_per_mol": 86.2, "changing_bonds_ang": ["Si–O 2.31"]}, {"between": ["the reactants' complex", "the products' complex"], "is_a_saddle": true, "energy_kJ_per_mol": 169.8, "changing_bonds_ang": ["Si–C 2.07", "C–H 1.33", "F–H 2.50"]}]}, "starts_in_the_search": 7770, "series": ["Si–CH₃, with OH or OSiH₃ on the centre, in which what changes is the number of OSiH₃ groups on the centre", "Si(OSiH₃)₂(OH)–CH₃ with each etchant"], "structures_ang": {"the separate cluster": ["C -2.370 0.268 -0.592", "Si -0.568 0.614 -0.525", "O -0.275 1.961 -1.425", "O 0.326 -0.616 -1.134", "Si 1.053 -2.071 -0.889", "O -0.092 0.852 1.025", "Si 1.154 0.907 2.098", "H -2.609 -0.626 0.006", "H -2.947 1.116 -0.190", "H -2.694 0.088 -1.629", "H 0.640 2.259 -1.546", "H 2.512 -1.926 -1.109", "H 0.805 -2.539 0.496", "H 0.502 -3.053 -1.853", "H 1.724 2.275 2.136", "H 0.633 0.546 3.437", "H 2.209 -0.055 1.694"], "the reactants' complex": ["O 1.154 -0.681 1.031", "Si 0.584 -1.257 -0.393", "O 1.446 -0.642 -1.631", "Si 2.038 0.519 -2.627", "O -0.970 -0.729 -0.603", "Si -2.545 -1.142 -0.304", "C 0.649 -3.094 -0.378", "F -1.862 1.909 2.705", "F -0.507 3.042 1.224", "O 1.853 1.865 1.243", "O -0.957 2.114 -1.277", "O -0.872 -0.659 3.027", "H 1.434 0.279 1.096", "H 1.008 0.915 -3.615", "H 2.459 1.705 -1.842", "H 3.212 -0.042 -3.337", "H -3.247 -1.293 -1.600", "H -3.182 -0.062 0.480", "H -2.602 -2.419 0.445", "H 0.077 -3.495 0.474", "H 1.689 -3.446 -0.290", "H 0.220 -3.506 -1.305", "H -1.245 2.438 2.025", "H 2.320 2.155 0.445", "H 0.993 2.359 1.232", "H -0.955 1.150 -1.142", "H -0.808 2.479 -0.376", "H -1.244 0.239 2.916", "H -0.142 -0.700 2.376"], "saddle 1": ["O -0.178 -1.604 -0.361", "Si -0.337 0.042 -0.264", "O 0.870 0.351 0.909", "Si 0.664 0.790 2.510", "O -1.639 0.584 0.566", "Si -3.285 0.579 0.418", "C 0.217 1.055 -1.701", "F -2.131 -0.756 -1.690", "F 3.203 0.002 0.204", "O -3.092 0.542 -3.679", "O 2.388 -2.666 -0.787", "O 4.360 -1.174 2.532", "H -0.874 -1.906 -0.980", "H 0.077 2.144 2.603", "H 2.021 0.786 3.102", "H -0.195 -0.192 3.208", "H -3.751 1.314 -0.779", "H -3.859 -0.782 0.479", "H -3.766 1.322 1.614", "H 1.204 0.704 -2.041", "H 0.327 2.104 -1.383", "H -0.484 1.009 -2.543", "H 2.258 0.161 0.475", "H -2.715 0.047 -2.892", "H -3.523 1.318 -3.294", "H 2.916 -1.890 -0.537", "H 1.465 -2.361 -0.653", "H 4.002 -0.774 1.719", "H 3.855 -0.750 3.243"], "intermediate 1": ["O -0.772 -0.685 -1.357", "Si -0.680 0.918 -0.851", "O 0.570 0.266 0.499", "Si 0.272 0.351 2.147", "O -1.576 1.370 0.479", "Si -3.063 2.010 0.771", "C 0.647 2.039 -1.513", "F -1.915 1.400 -1.945", "F 2.667 -0.713 -0.129", "O 1.706 -1.641 -2.458", "O 2.170 -3.017 1.056", "O -0.557 -2.932 0.336", "H -1.441 -0.827 -2.044", "H 0.194 1.751 2.614", "H 1.458 -0.288 2.771", "H -0.934 -0.407 2.535", "H -3.199 3.349 0.150", "H -4.138 1.122 0.264", "H -3.193 2.139 2.242", "H 1.561 1.468 -1.739", "H 0.915 2.784 -0.746", "H 0.330 2.571 -2.421", "H 1.511 -0.156 0.195", "H 0.789 -1.394 -2.230", "H 2.196 -1.335 -1.661", "H 2.433 -2.155 0.644", "H 2.276 -2.879 2.009", "H -0.614 -2.135 -0.230", "H 0.386 -2.975 0.610"], "saddle 2": ["O -1.324 -0.955 -0.893", "Si -0.670 0.546 -0.525", "O -0.414 0.129 1.100", "Si -1.316 0.206 2.459", "O -1.797 1.736 -0.213", "Si -2.658 2.804 -1.118", "C 1.269 1.273 -0.512", "F -0.592 0.949 -2.194", "F 1.737 -1.167 -0.992", "O 1.642 -2.690 1.218", "O 4.394 -1.145 -1.446", "O -1.117 -3.159 0.786", "H -1.496 -1.102 -1.834", "H -1.365 1.590 3.000", "H -0.688 -0.669 3.480", "H -2.712 -0.253 2.235", "H -1.766 3.787 -1.782", "H -3.471 2.113 -2.150", "H -3.566 3.527 -0.196", "H 1.934 1.180 0.357", "H 0.644 2.155 -0.272", "H 1.806 1.560 -1.426", "H 1.302 -0.027 -0.761", "H 1.734 -2.089 1.972", "H 1.702 -2.107 0.425", "H 3.425 -1.163 -1.273", "H 4.788 -1.555 -0.662", "H -1.255 -2.389 0.191", "H -0.168 -3.081 1.026"], "the products' complex": ["O -1.660 1.214 -0.351", "Si -0.535 0.760 -1.397", "O -1.149 -0.249 -2.491", "Si -1.471 -1.719 -3.159", "O 0.778 0.153 -0.681", "Si 2.150 -0.759 -0.718", "C -1.803 -2.171 0.687", "F -0.932 2.141 1.821", "F -0.037 2.045 -2.241", "O 1.210 3.349 0.925", "O 0.351 0.104 2.855", "O 2.776 1.380 2.197", "H -1.383 1.606 0.556", "H -2.896 -2.052 -2.932", "H -1.201 -1.635 -4.613", "H -0.607 -2.752 -2.543", "H 3.325 0.127 -0.882", "H 2.077 -1.703 -1.860", "H 2.247 -1.514 0.549", "H -0.776 -2.079 0.307", "H -2.515 -1.875 -0.097", "H -1.992 -3.214 0.980", "H -1.930 -1.512 1.557", "H 1.264 4.235 1.310", "H 0.369 2.957 1.287", "H 0.164 -0.649 2.276", "H -0.179 0.855 2.473", "H 2.007 0.828 2.461", "H 2.350 2.128 1.724"], "saddle 3": ["O -0.811 1.713 1.253", "Si 0.561 1.045 0.577", "O 0.353 0.110 -0.780", "Si 0.509 0.382 -2.390", "O 1.061 2.476 -0.208", "Si 0.489 3.981 -0.471", "C 2.051 0.668 1.622", "F -0.248 -0.703 1.534", "F -3.956 -2.620 1.681", "O -0.963 -3.283 -1.322", "O -2.360 -1.515 0.246", "O 0.989 -2.797 0.534", "H -1.308 1.073 1.784", "H -0.372 1.486 -2.849", "H 1.911 0.704 -2.756", "H 0.109 -0.867 -3.085", "H 0.401 4.763 0.791", "H 1.426 4.679 -1.388", "H -0.857 3.967 -1.101", "H 2.400 -0.362 1.455", "H 1.802 0.760 2.691", "H 2.877 1.360 1.400", "H -3.270 -2.161 1.078", "H -0.679 -2.869 -2.152", "H -0.190 -3.182 -0.709", "H -1.960 -2.155 -0.394", "H -1.579 -1.172 0.764", "H 0.560 -2.012 0.967", "H 1.052 -3.470 1.228"], "intermediate 2": ["O 0.947 -1.183 0.027", "Si 0.018 0.129 -0.493", "O 0.327 0.785 -1.999", "Si -0.114 0.494 -3.552", "O 1.297 1.281 0.192", "Si 2.115 2.427 -0.675", "C -1.311 0.876 0.584", "F -1.080 -1.047 -1.221", "F 1.667 1.123 2.554", "O -0.382 -2.741 1.898", "O -2.734 -2.516 0.358", "O 0.037 -0.778 3.849", "H 1.785 -0.918 0.433", "H 0.581 1.498 -4.395", "H 0.295 -0.863 -3.992", "H -1.578 0.644 -3.742", "H 2.990 1.841 -1.718", "H 2.982 3.133 0.305", "H 1.210 3.428 -1.289", "H -2.304 0.432 0.429", "H -1.043 0.761 1.646", "H -1.374 1.958 0.387", "H 1.508 1.202 1.533", "H 0.154 -2.267 1.221", "H -1.278 -2.752 1.494", "H -2.198 -2.000 -0.284", "H -2.948 -3.342 -0.102", "H 0.588 -0.129 3.370", "H -0.158 -1.477 3.182"], "saddle 4": ["O -1.022 -0.856 -0.721", "Si -0.231 0.597 -0.533", "O 0.115 0.390 1.131", "Si -0.459 1.085 2.491", "O -1.217 1.927 -0.293", "Si -2.007 2.988 -1.265", "C 1.772 1.126 -0.738", "F -0.241 0.808 -2.229", "F 2.063 -1.383 -0.855", "O 1.558 -2.758 1.367", "O 0.226 -2.620 -2.464", "O -1.168 -2.642 1.367", "H -1.108 -1.405 0.094", "H -0.108 2.528 2.572", "H 0.163 0.393 3.649", "H -1.935 0.958 2.615", "H -1.056 3.782 -2.083", "H -2.963 2.298 -2.168", "H -2.763 3.911 -0.384", "H 2.495 1.097 0.089", "H 1.241 2.083 -0.578", "H 2.258 1.243 -1.716", "H 1.703 -0.200 -0.783", "H 1.918 -3.647 1.236", "H 1.775 -2.266 0.536", "H 1.058 -2.340 -2.031", "H -0.415 -2.054 -1.981", "H -0.185 -2.736 1.451", "H -1.465 -2.308 2.226"]}, "run_times": ["search by a learned potential (OrbMol-v2) plus a model of solvation (29 atoms): 841 s on 32 vCPUs (AMD EPYC).", "convergence of saddles, with the descents to their ends, by B3LYP-D4 in C-PCM water, in PySCF, 9 runs (29 atoms): 86 to 2,540 s each on 8 vCPUs (AMD EPYC).", "relaxation of the lowest candidates by B3LYP-D4 in C-PCM water, in PySCF, 5 runs (17 to 29 atoms): 146 to 744 s each on 8 vCPUs (AMD EPYC, Intel Xeon).", "vibrations by B3LYP-D4 in C-PCM water, in PySCF, 8 runs (29 atoms): 573 to 946 s each on 32 vCPUs (AMD EPYC, Intel Xeon).", "search by a learned potential (OrbMol-v2) plus a model of solvation, 3 runs (12 to 17 atoms): 109 to 333 s each on 16 vCPUs (AMD EPYC).", "vibrations by B3LYP-D4 in C-PCM water, in PySCF, 2 runs (14 to 17 atoms): 130 to 178 s each on 16 vCPUs (AMD EPYC).", "relaxation of the lowest candidates by B3LYP-D4 in C-PCM water, in PySCF, 4 runs (2 to 14 atoms): 12 to 327 s each on 4 vCPUs (AMD EPYC).", "vibrations by B3LYP-D4 in C-PCM water, in PySCF, 3 runs (2 to 12 atoms): 7 to 189 s each on 4 vCPUs (AMD EPYC).", "search by a learned potential (OrbMol-v2) plus a model of solvation, 2 runs (2 to 5 atoms): 11 to 12 s each on 4 vCPUs (AMD EPYC).", "def2-TZVPD single points in PySCF, in four functionals in SMD water, and in ωB97M-V also in C-PCM and a vacuum, 8 runs (29 atoms): 549 to 909 s each on 8 vCPUs (AMD EPYC, Intel Xeon).", "def2-TZVPD single points in PySCF, in four functionals in SMD water, and in ωB97M-V also in C-PCM and a vacuum, 5 runs (2 to 17 atoms): 11 to 255 s each on 4 vCPUs (AMD EPYC, Intel Xeon)."]}